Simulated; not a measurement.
{"formula": "Sr3(BO3)2", "space_group": "Pnnm", "property": "spin–orbit splittings at the band edges", "method": {"name": "r²SCAN with spin–orbit coupling", "program": "dft", "known_error": "In our tests on 11 semiconductors with no atom heavier than tellurium, r²SCAN's split-off energies were typically 5% under the measured ones (in Carrier and Wei, arXiv:cond-mat/0403409), while its gaps are usually too narrow, and its spin splittings have had only one test against measurement (Sakano et al., arXiv:1205.3005)."}, "notes": ["The bands, and so the gap, were made self-consistent with spin–orbit coupling, with no atom moved.", "The crystal has an inversion, which with time reversal keeps every level twofold, so no band's spins are split.", "The remaining notes are on the crystal's structure and ground state.", "The gap in r²SCAN is typically 20 to 30% too narrow, by our tests."], "values": {"r²SCAN_gap_without_the_coupling_eV": 4.18, "r²SCAN_gap_with_the_coupling_eV": 4.18, "valence_top_at": "Γ", "conduction_bottom_at": "Γ", "valence_spin_splitting_meV": 0, "valence_spin_splitting_coefficient_α_eV_Å": 0, "conduction_spin_splitting_meV": 0, "conduction_spin_splitting_coefficient_α_eV_Å": 0}, "structure": {"cell": {"a": 5.011, "b": 6.572, "c": 9.711}, "sites": [["Sr", "2a", 0, 0, 0], ["Sr", "4f", 0, 0.5, 0.188], ["B", "4g", 0.4686, 0.2622, 0], ["O", "4g", 0.265, 0.6856, 0], ["O", "8h", 0.167, 0.7261, 0.377]], "relaxed_in": "r²SCAN", "starting_structure": "a guess, made by putting other elements into another crystal's structure, and relaxing or resizing it with learned potentials"}, "ground_state": {"method": "r²SCAN", "program": "dft", "energy_above_hull_meV_per_atom": 59, "magnetic_order": "none"}, "notes_on_the_results": {"notes": ["Without the coupling, neither edge is a threefold level that lies clear of the other bands, so no split-off energy is given.", "The remaining notes are on the crystal's structure and ground state.", "The crystal lies 59 meV per atom above another structure of this formula, a measured one (COD 1100067) in space group R-3c."]}, "run_times": {"this_property": ["r²SCAN+SOC single point with band energies (22 atoms, 36 k-points, with a search for the band edges over many further k-points): 15 s on 16 vCPUs (AMD EPYC)."]}}